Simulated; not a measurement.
{"material": "amorphous Hf₀.₆Sc₀.₄O₁.₃₁N₀.₃₃ on GaN", "family": "amorphous insulators on GaN and silicon carbide", "design": {"channel": "GaN", "host": "Hf", "guest": "Sc", "share": 0.4, "nitrogen": 0.2}, "what": "band alignment of amorphous Hf₀.₆Sc₀.₄O₁.₃₁N₀.₃₃ on GaN(0001)", "method": "The line-up is the mean of 10 stacks in r²SCAN, and the insulator's edges are the median of 6 vibrating cells in dielectric-dependent PBE0. All were quenched with the learned potential PET-MAD. The channel's edges are HSE06's, with spin–orbit coupling. The code is our DFT code, but for the channel's lattice and spin–orbit shift and the permittivity, which are VASP's. The interfaces are abrupt, with no interlayer. A stack has a gap if r²SCAN gives it over 0.3 eV at its one k-point. The others are averaged in, and the barriers are unsound if they are the majority. The optical permittivity is from r²SCAN in VASP.", "check_against_measurements": {"summary": "Barriers for holes were compared with 18 photoemission values from three groups, mostly of simple oxides on GaN. A change of insulator within one group's values was 0.63 eV off, against 1.03 eV for predicting no change, but among the metal oxides alone it was hardly better than predicting no change. Barriers for electrons failed the same check (1.6 eV off, no better than no change), and oxynitrides, the interface's own dipole and the other properties are unchecked.", "properties": {"barrier for holes": {"bar": "missed, with an error in a change of 0.63 eV, where 0.5 was allowed and predicting no change gives 1.03", "least_change_taken_as_resolved": "0.65 eV"}}, "failed": {"barrier for electrons": "an error in a change of 1.63 eV, against a bar of 0.50 and 1.60 for predicting no change"}}, "known_limit": "Against 12 measured cases on GaN and SiC, ten of this method's conduction edges were within about 0.8 eV, as often high as low. MgO's was about 3 eV too low, and that of an oxide of Al and Ti 1.5 eV too high. So a change in the barrier for electrons between insulators was no better than predicting none.", "caveats": ["By our own rule, a cell is partly crystallised if its cations' strongest Bragg peak is over half a perfect crystal's. Glassy ones have 0.15 to 0.4 of it, and some lie between.", "The hybrid's gaps of these glasses can miss those of real films by about 2 eV either way. Silica's is 9.9 eV against a measured 8.9 (Afanas'ev and Stesmans, 2000), and MgO's barriers on GaN are 2.3 eV for holes and 0.1 for electrons, against a measured 1.2 and 2.8 (Supardan and colleagues, 2019)."], "against_photoemission": "This very pair wasn't compared. In the check's HfO₂ on GaN, the barrier for holes is 0.31 eV above the median of 2 series of measurements (whose values span 1.3 eV). Nitrogen moves the valence edge, and this design may miss by another amount.", "percent_of_stacks_with_a_gap": 100.0, "channel_gap_ev": 3.154, "values": {"electron_barrier_ev": 1.316, "hole_barrier_ev": 0.113, "insulator_gap_ev": 4.583, "density_g_cm3": 7.274, "optical_permittivity": 4.749}, "standard_errors_of_sampling": {"electron_barrier_ev": 0.126, "hole_barrier_ev": 0.098, "insulator_gap_ev": 0.111, "density_g_cm3": 0.07, "optical_permittivity": 0.066}, "partly_crystallised_but_counted_with_the_rest": {"stacks": "1 of 10", "cells_of_the_glass": "0 of 6"}, "definitions": "The barrier for holes is the channel's valence edge less the insulator's, and that for electrons is the insulator's conduction edge less the channel's. By our own rule, the glass's valence edge passes over one filled level for every 20 anions, which in oxides usually puts it 0.2 to 0.7 eV under the highest, and with nitrogen can put it further. Its conduction edge passes over up to as many empty levels that are spread over fewer than ten atoms.", "run_times": ["r²SCAN and HSE06 on the channel's crystal in our DFT code (4 atoms): 11 s on 16 vCPUs (Intel Xeon).", "melt, quench and vibrations of the glass with PET-MAD, 6 runs (105 atoms): 1,985 to 2,296 s each on 4 vCPUs (AMD EPYC).", "r²SCAN relaxation of the glass in our DFT code, 6 runs (105 atoms): 165 to 854 s each on 16 vCPUs (AMD EPYC, Intel Xeon).", "levels of the glass in our DFT code, once with HSE06 and twice with dielectric-dependent PBE0, 6 runs (105 atoms): 443 to 799 s each on 16 vCPUs (AMD EPYC, Intel Xeon).", "melt and quench of the insulator on the channel with PET-MAD, 10 runs (287 atoms): 928 to 1,371 s each on 16 vCPUs (AMD EPYC, Intel Xeon).", "r²SCAN relaxation of the stack in our DFT code, 10 runs (377 atoms): 457 to 1,034 s each on 16 vCPUs (AMD EPYC, Intel Xeon)."]}